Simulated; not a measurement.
{"formula": "La3YO6", "space_group": "Ia-3", "property": "point defect", "of": {"defect": "N on O's site"}, "method": {"name": "r²SCAN supercell at one k-point, searched from several starting structures in PBEsol, relaxed in VASP, given its energies by single points in our DFT code, corrected for its size, and set against HSE06's band edges, with VASP's changes of energy in a larger supercell of 160 atoms", "program": "VASP 6.6.1 for the supercells' structures, with our DFT code for their energies, our DFT code for the band edges and the permittivity, and pydefect 0.10.1 for the correction", "known_error": "Twenty-four acceptors' levels were 0.26 eV from measured ones on average, and mostly too deep; formation energies were 0.5 eV off for Schottky and Frenkel pairs, nearly all in halides, and a like calculation of neutral oxygen vacancies was 0.8 eV off; those tests had no larger supercell, with which 21 acceptors' error fell from 0.22 to 0.16 eV. All those tests but the oxygen vacancies' had VASP's energies for the supercells, and not our DFT code's. The cells weren't relaxed again in our DFT code, which would usually change the energies only slightly. A capture's relaxation and emission peak are more sensitive to that."}, "notes": ["The remaining notes are on the crystal's structure and ground state.", "The gap in r²SCAN is typically 20 to 30% too narrow, by our tests."], "caution": "Some of these results are doubtful; see the notes after them.", "structure": {"cell": {"a": 11.192}, "sites": [["La", "24d", 0.2815, 0, 0.25], ["Y", "8a", 0, 0, 0], ["O", "48e", 0.0954, 0.1343, 0.6266]], "relaxed_in": "r²SCAN", "starting_structure": "an ordered model of a disordered alloy, made by putting other elements into a structure from the Materials Project or the Crystallography Open Database and relaxing it with the learned potential PET-OMat"}, "values": {"host_band_gap_eV": 4.52, "stable_charges": [3, 2, 0, -1], "transition_levels": [{"charges": "+3/+2", "above_valence_band_eV": 1.0, "below_conduction_band_eV": 3.52}, {"charges": "+2/0", "above_valence_band_eV": 1.54, "below_conduction_band_eV": 2.98}, {"charges": "0/-1", "above_valence_band_eV": 2.16, "below_conduction_band_eV": 2.37}], "formation_energy_with_fermi_level_at_valence_band_top_eV": {"+3": -2.08, "+2": -1.08, "+1": 0.69, "0": 2.01, "-1": 4.17}, "formation_energy_with_fermi_level_in_mid_gap_eV": 1.91, "growth_for_these_energies": {"favours_the_defect": "most", "chemical_potentials_from_elements_at_0_K_eV": {"N": -1.03, "O": -4.53}, "in_equilibrium_with": ["the phases into which the crystal would decompose, in its place", "N₂ gas at 1000 K and 1 bar", "solid Y₂O₃ from the Materials Project", "solid YN from the Materials Project"]}, "unpaired_electrons": {"+3": 0, "+2": 1, "0": 1, "-1": 0}, "capture_of_a_carrier": {"charge_before": 0, "captures": "electron", "zero_phonon_line_eV": 2.36, "relaxation_energy_eV": null, "mean_phonon_energy_meV": null, "huang_rhys_factor": null, "classical_barrier_to_nonradiative_capture_eV": null, "emission_peak_if_radiative_eV": null, "emission_width_at_300_K_eV": null}}, "ground_state": {"method": "r²SCAN", "program": "our DFT code", "energy_above_hull_meV_per_atom": 23, "magnetic_order": "none"}, "notes_on_the_results": {"notes": ["Charges from +3 to −1 were calculated, in a supercell of 80 atoms whose images lie 11.2 Å apart. There, at one mean-value k-point, away from Γ, VASP relaxed 41 defect structures with PBEsol, and then, with r²SCAN, the best at each charge that the defect held. A relaxation stops, often at its first step in the second functional, once it is predicted to gain under 4 meV more in the first or 8 meV in the second, and that gain is counted. One that runs out of steps may have up to 50 meV left. The size correction (after Kumagai and Oba) uses a static permittivity of 16.4.", "Aligned by the mean electrostatic potential, HSE06's valence-band top lies 0.69 eV below r²SCAN's, and its conduction-band bottom 0.33 eV above r²SCAN's, whose gap is 3.50 eV with the supercell's settings. Unless it is said below, a deep level stays put while those edges move, so its depth changes by that edge's shift.", "The formation energies and levels are from single points in our DFT code with r²SCAN, at the same k-point, on the structures that VASP relaxed: the perfect cell's and the defect's at charges of +3, +2, +1, 0 and −1. The elements' energies are our DFT code's too, as the chemical potentials are. The structures, the spins, the orbitals that decide which states count, the changes in the larger supercell and the relaxation that follows a capture are VASP's. So are r²SCAN's own gap and band edges above.", "With r²SCAN, VASP also relaxed the states that are stable or nearly so in a larger supercell, of 160 atoms whose images lie 15.8 Å apart, and corrected them likewise. That changed their energies by +0.02 eV at +3, −0.02 eV at +2, 0.00 eV at +1, −0.01 eV at 0 and +0.01 eV at −1. The results include those changes, while the structures, the relaxation that follows a capture and any other state's energy are the first cell's. Counting from the valence-band top, the first cell alone gave (+3/+2) at 1.05 eV; (+2/0) at 1.54 eV; (0/−1) at 2.14 eV.", "The level (+2/0) takes more than one electron at once (negative U), and there the charge +1 lies 0.23 eV higher.", "At a charge of −1, it has 1 Y at 2.28 Å and 3 La at 2.37 to 2.41 Å, where O had 1 Y at 2.33 Å and 3 La at 2.41 to 2.46 Å. At a charge of 0, with one unpaired electron and 77% of the atoms' spin on one N, it has 1 Y at 2.42 Å and 3 La at 2.43 to 2.51 Å, where O had 1 Y at 2.33 Å and 3 La at 2.41 to 2.46 Å. At a charge of +2, with one unpaired electron and 88% of the atoms' spin on one N and one O, it has 1 O at 1.39 Å, 1 Y at 2.39 Å and 1 La at 2.56 Å, where O had 1 Y at 2.33 Å and 3 La at 2.41 to 2.46 Å (of which 2 La are now 2.70 to 2.73 Å away), and lies 0.5 Å off the site, and one O atom has moved 1.1 Å towards the defect's site. At a charge of +3, it has 2 O at 1.44 to 1.55 Å, 1 Y at 2.29 Å and 1 La at 2.60 Å, where O had 1 Y at 2.33 Å and 3 La at 2.41 to 2.46 Å (of which 2 La are now 3.49 to 4.39 Å away), and lies 2.0 Å off the site.", "These energies put the crystal 23 meV per atom above its competing phases of other formulas, which is within the functional's error, so it is taken as level with them, which narrows the chemical potentials' range or fixes them.", "At a charge of 0 the defect can capture an electron from the conduction-band bottom, which frees 2.36 eV. The energy that the atoms then give to phonons is too sensitive to the small forces that were left on the initial structure, so it isn't given, and nor is what follows from it. Any error in HSE06's gap passes into these energies.", "Much of the conduction-band bottom lies on La, whose 4f levels r²SCAN misplaces, so the defect's levels are less sure than usual.", "N₂ and O₂ are taken as no richer than at 1000 K and 1 bar, and all else is at 0 K. With the Fermi level less than 0.69 eV above the valence-band top, or less than 0.35 eV below the conduction-band bottom, its energy is below zero, so it would form until it had pushed the Fermi level back.", "At a charge of +3 it has moved so far that it is really an interstitial beside a vacancy. Only the nearest neighbours are listed, so longer bonds may be left out. HSE06 often makes so wide a gap too narrow, by a few tenths of an eV or, in the widest, by over 2 eV, so levels may lie further from one edge or both than is given, and one just inside the true gap may be missed. The edges' error also passes into the formation energies of charged states, and of those with a shallow or localised carrier.", "The remaining notes are on the crystal's structure and ground state.", "Another structure of this formula, one built by analogy in space group R-3, lies 20 meV per atom below the crystal."]}, "run_times": {"this_property": ["Our DFT code, r²SCAN single point (40 atoms, 3×3×3 k-mesh): 16 s on 4 vCPUs (AMD EPYC).", "Our DFT code, HSE06 single point with band energies (40 atoms, 2×2×2 k-mesh, bands at 1 k-point): 2.9 min on 16 vCPUs (AMD EPYC).", "Our DFT code, r²SCAN single point with band energies (40 atoms, 3×3×3 k-mesh, bands at 4 k-points): 8 s on 16 vCPUs (AMD EPYC).", "Our DFT code, r²SCAN DFPT Γ-point phonons, permittivity and Born charges with their ground state (40 atoms, 3×3×3 k-mesh, further k-points of its own for the field's response): 2.1 min on 16 vCPUs (AMD EPYC).", "pydefect, finite-size charge corrections, 48 runs: 2 to 5 s each on 4 vCPUs, summing to 2.1 min.", "Our DFT code, r²SCAN single point, 6 runs (80 atoms, 1 k-point): from 27 s (charged cell) to 4.0 min (spin-polarised) on 4 vCPUs (Intel Xeon), summing to 9.5 min.", "Its runs, timed or not, include those on the perfect crystal, and any on an element, but not those behind its hull of competing phases."]}}